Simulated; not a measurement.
{"formula": "TaNbRu2Sb2", "space_group": "Pm", "property": "Mössbauer parameters", "of": {"nucleus": "99Ru"}, "method": {"name": "r²SCAN", "program": "dft", "known_error": "In our tests its isomer shifts missed 11 measured ones by 0.06 mm/s on average, of a range of 1.9."}, "notes": ["The parameters are for atoms at rest. Velocities are for the γ ray of 89.4 keV. The coupling is eQVzz, for the excited level's tabulated quadrupole moment Q of +231 mb (Stone, IAEA, INDC(NDS)-0833, 2021). A site's number counts its element's sites in the structure's order.", "The isomer shift is against Ru metal, from the density at the nucleus by a straight line that is fitted to the measured shifts of 11 sites. Four of those are complex ions, which we calculated in salts of our own choice. We haven't compared this nucleus's calculated couplings with measured ones.", "Spin–orbit coupling is left out, which can move the gradients at and beside Ta and Sb. In our tests it moved some heavy elements' by next to nothing, and Bi's in Bi₂Se₃ by over half.", "Where the asymmetry is near 1, the signs and Vzz's axis say little."], "caution": "The crystal's structure or ground state is in some doubt; see the notes after the results.", "values": {"sites": {"Ru1": {"isomer_shift_mm_per_s": -0.17, "quadrupole_coupling_mm_per_s": 0.01, "Vzz_1e21_V_per_m2": 0.065, "asymmetry": 0.04, "Vzz_axis": "at 23° to its shortest bond (to Ta)"}, "Ru2": {"isomer_shift_mm_per_s": -0.2, "quadrupole_coupling_mm_per_s": -0.05, "Vzz_1e21_V_per_m2": -0.66, "asymmetry": 0.17, "Vzz_axis": "along its bonds to Sb and Ta"}, "Ru3": {"isomer_shift_mm_per_s": -0.19, "quadrupole_coupling_mm_per_s": 0.05, "Vzz_1e21_V_per_m2": 0.71, "asymmetry": 0.66, "Vzz_axis": "along b"}, "Ru4": {"isomer_shift_mm_per_s": -0.19, "quadrupole_coupling_mm_per_s": -0.05, "Vzz_1e21_V_per_m2": -0.65, "asymmetry": 0.29, "Vzz_axis": "along its bonds to Sb and Ta"}, "Ru5": {"isomer_shift_mm_per_s": -0.19, "quadrupole_coupling_mm_per_s": -0.05, "Vzz_1e21_V_per_m2": -0.65, "asymmetry": 0.93, "Vzz_axis": "along b"}, "Ru6": {"isomer_shift_mm_per_s": -0.18, "quadrupole_coupling_mm_per_s": 0.05, "Vzz_1e21_V_per_m2": 0.67, "asymmetry": 0.06, "Vzz_axis": "along its bonds to Nb and Sb"}, "Ru7": {"isomer_shift_mm_per_s": -0.19, "quadrupole_coupling_mm_per_s": 0.05, "Vzz_1e21_V_per_m2": 0.67, "asymmetry": 0.88, "Vzz_axis": "along a"}, "Ru8": {"isomer_shift_mm_per_s": -0.19, "quadrupole_coupling_mm_per_s": -0.05, "Vzz_1e21_V_per_m2": -0.7, "asymmetry": 0.13, "Vzz_axis": "along its bonds to Sb and Ta"}}, "mean_isomer_shift_mm_per_s": -0.19}, "structure": {"cell": {"a": 8.709, "b": 4.354, "c": 13.063, "beta": 109.47}, "sites": [["Ta", "1a", 0, 0, 0], ["Ta", "1a", 0.2499, 0, 0.5], ["Ta", "1a", 0.5, 0, 0.0001], ["Ta", "1b", 0.125, 0.5, 0.75], ["Nb", "1a", 0.7503, 0, 0.5003], ["Nb", "1b", 0.3749, 0.5, 0.2501], ["Nb", "1b", 0.6252, 0.5, 0.7503], ["Nb", "1b", 0.8751, 0.5, 0.25], ["Ru", "1a", 0.1876, 0, 0.8751], ["Ru", "1a", 0.437, 0, 0.3753], ["Ru", "1a", 0.6877, 0, 0.8756], ["Ru", "1a", 0.9383, 0, 0.3753], ["Ru", "1b", 0.0623, 0.5, 0.1245], ["Ru", "1b", 0.3118, 0.5, 0.625], ["Ru", "1b", 0.5622, 0.5, 0.1245], ["Ru", "1b", 0.8134, 0.5, 0.6255], ["Sb", "1a", 0.125, 0, 0.25], ["Sb", "1a", 0.3748, 0, 0.7501], ["Sb", "1a", 0.6249, 0, 0.25], ["Sb", "1a", 0.8754, 0, 0.7503], ["Sb", "1b", 0.0004, 0.5, 0.5002], ["Sb", "1b", 0.25, 0.5, -0.0001], ["Sb", "1b", 0.4998, 0.5, 0.5002], ["Sb", "1b", 0.75, 0.5, 0.0001]], "relaxed_in": "r²SCAN", "starting_structure": "a calculated one from the Open Quantum Materials Database"}, "ground_state": {"method": "r²SCAN", "program": "dft", "energy_above_hull_meV_per_atom": 0, "magnetic_order": "none"}, "notes_on_the_results": {"notes": ["By Löwdin's projections, Ru3's d orbitals hold 7.55 electrons, and dxy + dx²−y² − (dxz + dyz)/2 − dz² is +0.01, with z along the axis of Vzz; Ru6's d orbitals hold 7.56 electrons, and dxy + dx²−y² − (dxz + dyz)/2 − dz² is 0.00, with z along the axis of Vzz; Ru8's d orbitals hold 7.54 electrons, and dxy + dx²−y² − (dxz + dyz)/2 − dz² is 0.00, with z along the axis of Vzz. These counts move charge from anions to cations, so they compare only between sites with like neighbours, and to about 0.03 electron. A positive imbalance makes Vzz more positive, but uneven p orbitals, which aren't counted, often outweigh it.", "The remaining notes are on the crystal's structure and ground state.", "Without spin–orbit coupling, a narrow gap in r²SCAN of a compound of Sb, Te, Hg or Tl can be too wide as well as too narrow."]}, "run_times": {"this_property": ["r²SCAN single point with electric field gradients (24 atoms, 100 k-points): 39 s on 16 vCPUs (AMD EPYC).", "r²SCAN single point (24 atoms, 100 k-points): 55 s on 16 vCPUs (AMD EPYC).", "Together these used 25 vCPU-minutes."]}}